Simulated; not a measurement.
{"formula": "Ba2Cu2PuSe5", "space_group": "C2/m", "property": "effective masses", "method": {"name": "r²SCAN+rVV10 without spin–orbit coupling or phonons, as the bare bands' conductivity masses, averaged over each edge's carriers at 300 K", "program": "The DFT code and BoltzTraP2 26.3.1", "known_error": "We have no test on magnets or on bands as narrow as its electrons', whose masses depend strongly on the functional, and whose real carriers often hop as small polarons."}, "notes": ["A carrier's mass is the harmonic mean over directions.", "The distance to the next band is the least at one k-point, among the states within 0.1 eV of the edge.", "The moments are held in their order, which a real crystal may have lost at 300 K. Another order, even of nearly the same energy, can halve or double a heavy mass.", "Values are capped at 50 mₑ. A heavier mass is only rough, and the interpolation's noise can make it far too light.", "In reality an actinide's 5f bands are much changed by spin–orbit coupling and by correlation, which are left out, so the figures for any edge that is made of them are only a rough guide.", "The remaining notes are on the crystal's structure and ground state.", "A partly filled 5f shell has several states in r²SCAN, and a calculation can end in one that is up to 0.1 eV per atom above the lowest, with another gap and another ranking of the magnetic orders.", "r²SCAN puts the filled 5f levels of plutonium too high and the empty ones too low, so the real gap may be much wider than r²SCAN's.", "r²SCAN+rVV10 can choose the wrong magnetic order, or give one to a crystal that really has none."], "caution": "Some of these results are doubtful; see the notes after them.", "values": {"electron_mass_mₑ": 16, "electron_masses_by_direction_mₑ": {"along b": 7.1, "at 10° from c": 25, "at 10° from the normal to the bc plane": "over 50"}, "electron_density_of_states_mass_mₑ": 14, "effective_density_of_conduction_states_at_300_K_per_cm3": 1.3e+21, "distance_to_the_next_conduction_band_of_its_spin_eV": 0.0, "hole_mass_mₑ": 1.1, "hole_masses_by_direction_mₑ": {"along b": 0.57, "along a": 1.5, "normal to the ab plane": 4.9}, "hole_density_of_states_mass_mₑ": 1.5, "effective_density_of_valence_states_at_300_K_per_cm3": 4.7e+19, "distance_to_the_next_valence_band_of_its_spin_eV": 0.0}, "structure": {"cell": {"a": 14.089, "b": 4.197, "c": 9.632, "beta": 115.74}, "sites": [["Ba", "4i", 0.1764, 0, 0.7002], ["Cu", "4i", 0.4491, 0, 0.7109], ["Pu", "2a", 0, 0, 0], ["Se", "2d", 0, 0.5, 0.5], ["Se", "4i", 0.1474, 0, 0.3122], ["Se", "4i", 0.3827, 0, 0.0635]], "relaxed_in": "r²SCAN+rVV10", "starting_structure": "a calculated one, made by putting other elements into a structure from the Materials Project or the Crystallography Open Database and relaxing it with the learned potential PET-OMat"}, "ground_state": {"method": "r²SCAN+rVV10", "program": "dft", "energy_above_hull_meV_per_atom": 0, "magnetic_order": "antiferromagnetic"}, "notes_on_the_results": {"notes": ["Electrons: 7.10 mₑ along b, 25.3 at 10° from c and 130 at 10° from the normal to the bc plane, with a harmonic mean of 16.0. Their density-of-states mass, with all bands and valleys, is 14.0 mₑ. At the edge's own wavevector, the next band of its spin lies 0.04 eV higher. Among the states within 0.1 eV of the edge, that vertical distance falls to zero.", "The gap of these bands, 0.11 eV, is well under HSE06's, 0.21, so their edges may be other states than the real ones, or have other shapes.", "The magnetic cell is twice as large as the crystal's primitive cell. That folds the bands, so the next band can be the same one, brought from another wavevector.", "The remaining notes are on the crystal's structure and ground state.", "The ground state's moments on plutonium are the spins alone, without the orbital moments that spin–orbit coupling brings. The real moments on plutonium, and their order, may be quite different, or they may vanish."]}, "run_times": {"this_property": ["r²SCAN+rVV10 single point with band energies, 7 runs (20 atoms, 96 k-points, spin-polarised): from 98 s (bands at 36 k-points) to 12 min (bands at 242 k-points) on 16 vCPUs, summing to 32 min.", "BoltzTraP2, band interpolation and Boltzmann transport (20 atoms, 18 bands, 521 irreducible k-points): 32 s on 4 vCPUs (AMD EPYC).", "Together these used 8.7 vCPU-hours."]}}